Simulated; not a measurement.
{"formula": "Ta3Sn", "space_group": "Pm-3n", "property": "phonon-limited electrical resistivity", "method": {"name": "Harmonic phonons and their coupling to the electrons by linear response in PBEsol, with spin–orbit coupling, and then the Boltzmann equation, whose result our own script scales to the converged plasma energy", "program": "dft", "known_error": "In our tests on 16 heavy metals it gave 0.6 to 1.3 times the measured resistivities, and typically 0.85 times."}, "notes": ["The mesh of phonons stands for a supercell 16 Å wide. The electrons' smearing of 0.4 eV, with which the phonons were calculated, can hide a weak charge-density wave. For the sums over the Fermi surface, the phonons and their coupling were interpolated onto a much denser mesh.", "In our tests on 19 superconductors, which were without spin–orbit coupling, λ in PBEsol missed the value inferred from experiment by a factor of 1.4 on average.", "It's in PBEsol since we don't run r²SCAN's linear response with spin–orbit coupling."], "caution": "Some of these results are doubtful; see the notes after them.", "structure": {"cell": {"a": 5.293}, "sites": [["Ta", "6c", 0.25, 0, 0.5], ["Sn", "2a", 0, 0, 0]], "relaxed_in": "r²SCAN", "starting_structure": "a measured one from the Crystallography Open Database"}, "values": {"resistivity_300K_microohm_cm": 180, "resistivity_rise_300K_percent_per_K": 0.35, "resistivity_77K_microohm_cm": 36, "resistivity_of_8nm_wire_along_best_of_three_axes_300K_microohm_cm": 180, "current_weighted_mean_free_path_300K_nm": 0.71, "drude_lifetime_300K_fs": 2.2, "electronic_thermal_conductivity_by_wiedemann_franz_300K_W_per_m_K": 4.2, "plasma_energy_eV": 3.6, "root_mean_square_fermi_speed_1e6_m_per_s": 0.22, "states_of_both_spins_at_fermi_level_per_eV_per_atom": 1.84, "electron_phonon_coupling_lambda": 2.13, "transport_electron_phonon_coupling": 2.35, "phonon_energy_below_which_half_of_the_transport_coupling_lies_meV": 11, "phonon_energy_below_which_half_of_the_resistivity_at_77K_lies_meV": 9.4}, "ground_state": {"method": "r²SCAN", "program": "dft", "energy_above_hull_meV_per_atom": 0, "magnetic_order": "none"}, "notes_on_the_results": {"notes": ["Those differ slightly, which adds to the error of any difference between the runs, and can by itself fail a check.", "The values aren't for the structure given, but for the one to which it relaxes again in PBEsol without spin–orbit coupling, where its volume is 1.9% smaller.", "The density of states is averaged over much less than 0.1 eV, and a mean over that range differs from it.", "In μΩ cm, the resistivity is 1207 times the transport coupling, λ_tr, over the square of the plasma energy in eV, times 0.98 for how fully 300 K excites the phonons, and times 0.80 for the rest: the current favours the states that scatter least, and the bands change within kT of the Fermi level. The rise with temperature and the value at 77 K are by Ziman's formula, which at 77 K lay 10 to 80% above the full Boltzmann equation in our tests.", "The mean free path is so short that a real crystal's resistivity would begin to saturate, below the value given. The wire is a square one along an edge of the cubic cell, whose walls scatter every electron diffusely. Wires in other directions may differ: in our two tests on cubic metals, they gave up to 7% more in NiAl, and about twice as much in ReO₃.", "The mean free path isn't scaled to the converged plasma energy, and its convergence with the mesh for the Fermi surface wasn't checked. With an eighth of the points on the mesh for the Fermi surface, the resistivity comes out 10% lower, and the wire's differs by 6%. The density of states on the mesh for the Fermi surface is 8% above the converged one, so λ is probably about as much too high. The figure that is given for the states at the Fermi level is the converged one, and not the mesh's. There were 3 runs, in which the phonons' mesh, the k-points and the Fermi surface's mesh stood for supercells of the following widths. The run at 16, 32 and 84 Å gave this result. At 16, 32 and 116 Å, the Fermi surface wasn't well resolved, and λ was 2.17. At 16, 32 and 158 Å, the Fermi surface wasn't well resolved, and λ was 2.18. No larger mesh was tried, by our limits on a calculation's memory and time. The phonons' own mesh wasn't refined. The phonons were calculated directly at none of the wavevectors that would double the primitive cell, so an instability there could be missed. Correcting the interpolated phonons on a finer mesh of k-points moves λ by 16%, so it is rougher than usual.", "Its λ is over 1.3, and one so large is often overstated. In our test, three compounds with one got about two to three times the λ that measurements give. The resistivity rises with λ. The Fermi level lies on a narrow peak, where the density of states is 68% above its mean over about 0.2 eV either way. The smeared phonons don't feel that peak, and scattering would wash it out, so λ may be too high. Spin fluctuations are left out, and if they are strong here they would add to the resistivity."]}, "run_times": {"this_property": ["PBEsol single point, 2 runs (8 atoms): 6 s (686 k-points) and 8 s (54 k-points) on 4 vCPUs.", "PBEsol relaxation (8 atoms, 256 k-points, 5 steps): 4 s on 4 vCPUs (AMD EPYC 9R45).", "PBEsol+SOC DFPT electron–phonon coupling with its ground state, Boltzmann resistivity and Eliashberg equations (8 atoms, 6×6×6 k-mesh, 3×3×3 q-mesh, 16×16×16 fine k- and q-mesh): 3.2 h on 60 vCPUs (AMD EPYC).", "PBEsol+SOC DFPT electron–phonon coupling with its ground state, Boltzmann resistivity and Eliashberg equations, 2 runs (8 atoms, 6×6×6 k-mesh, 3×3×3 q-mesh): 20 min (22×22×22 fine k- and q-mesh) and 29 min (30×30×30 fine k- and q-mesh) on 60 vCPUs (Intel Xeon).", "Together these used 244 vCPU-hours."]}}